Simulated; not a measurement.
{"formula": "Ag3VSe3S", "space_group": "R3m", "property": "spin–orbit splittings at the band edges", "method": {"name": "r²SCAN with spin–orbit coupling", "program": "dft", "known_error": "In our tests on 11 semiconductors with no atom heavier than tellurium, r²SCAN's split-off energies were typically 5% under the measured ones (in Carrier and Wei, arXiv:cond-mat/0403409), while its gaps are usually too narrow, and its spin splittings have had only one test against measurement (Sakano et al., arXiv:1205.3005)."}, "notes": ["The bands, and so the gap, were made self-consistent with spin–orbit coupling, with no atom moved.", "Coordinates of k are in the reciprocal axes of the conventional cell.", "The remaining notes are on the crystal's structure and ground state.", "r²SCAN+rVV10 puts Cu's and Ag's filled d levels too high, so such a compound's gap is typically 0.6 to 1.1 eV too narrow, and can close."], "caution": "Some of these results are doubtful; see the notes after them.", "values": {"r²SCAN_gap_without_the_coupling_eV": 0.77, "r²SCAN_gap_with_the_coupling_eV": 0.75, "valence_top_at": "near k = (0.01, 0.01, 1.49)", "conduction_bottom_at": "Γ", "valence_spin_splitting_meV": 4, "valence_spin_splitting_coefficient_α_eV_Å": 0.16, "conduction_spin_splitting_meV": 0}, "structure": {"cell": {"a": 8.378, "c": 10.852}, "sites": [["Ag", "9b", 0.1674, 0.8326, 0], ["V", "3a", 0, 0, 0.1655], ["Se", "9b", 0.1562, 0.8438, 0.2374], ["S", "3a", 0, 0, 0.9614]], "relaxed_in": "r²SCAN+rVV10", "starting_structure": "a calculated one from the Open Quantum Materials Database"}, "ground_state": {"method": "r²SCAN+rVV10", "program": "dft", "energy_above_hull_meV_per_atom": 92, "magnetic_order": "none"}, "notes_on_the_results": {"notes": ["r²SCAN's gap with the coupling, 0.75 eV, is well under HSE06's with spin–orbit coupling, 1.53, which can make the spin splittings many times too large.", "Without the coupling, the valence edge at the zone-boundary point k = (0, 0, 1.5) has three levels within 66 meV. With it, the second pair of levels there lies 82 meV lower than the first, and the third 86 meV lower. The closest fit to one threefold level has a split-off energy of 39 meV. That doesn't count as a value, since the fit misses one of the levels by 11 meV.", "Without the coupling, the conduction edge isn't a threefold level that lies clear of the other bands, so it gets no split-off energy.", "Spins at the valence edge: the band's two branches lie 4.4 meV apart. The edge lies 0.014 Å⁻¹ from the zone-boundary point k = (0, 0, 1.5), where time reversal makes them meet, and under 1 meV higher than the band there. Near that point they part by 2αk, with a linear coefficient α of 0.16 eV Å across [0 0 1] and next to nothing along it. The spins circle round the point at right angles to k, in Rashba's pattern. Their component along any one axis makes up at most 50% of their squared length, with each direction of k weighted by its splitting squared. Rashba's pattern makes up 100% of the spins' squared length, with the same weights.", "Spins at the conduction edge: the band's two branches lie within 1 meV of each other. At Γ the level is fourfold, or nearly, so no one linear coefficient describes it."]}, "run_times": {"this_property": ["r²SCAN single point, 2 runs (8 atoms): 10 s (54 k-points) and 15 s (196 k-points) on 4 vCPUs (AMD EPYC).", "r²SCAN single point with band energies, 3 runs (8 atoms, 108 k-points): from 9 s (bands at 8 k-points) to 44 s (bands at 26 k-points) on 4 vCPUs, summing to 85 s.", "r²SCAN+SOC single point with band energies (8 atoms, 80 k-points, with a search for the band edges over many further k-points): 29 s on 16 vCPUs (AMD EPYC).", "Together these used 15 vCPU-minutes."]}}